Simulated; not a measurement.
{"formula": "CaRhAsO6", "space_group": "P-31c", "property": "Bader charges", "method": {"name": "r²SCAN, with Bader's analysis of the density", "program": "our DFT code", "known_error": "In our tests on over 100 crystals, our DFT code's and VASP's mean charges of an element differed by 0.01 e in the median, and by about 0.3 e at most, in perchlorates, where our DFT code's match a calculation with all the electrons."}, "notes": ["A Bader charge is not an oxidation state: in a salt it's usually smaller, and in an alloy it also counts how the atoms share the space.", "Our own script averages the atoms' charges, and gives any maximum of the density on a bond between two like atoms of a non-metal or metalloid to those atoms.", "Electrons between the atoms, as in an electride, count as an atom's unless the density has a maximum there.", "The remaining notes are on the crystal's structure and ground state.", "Without a U, r²SCAN can turn an insulating oxide or halide with moments into a metal.", "r²SCAN can give a metal moments that are too large, or that the real one lacks, and can choose the wrong order."], "caution": "The crystal's structure or ground state is in some doubt; see the notes after the results.", "structure": {"cell": {"a": 5.003, "c": 10.056}, "sites": [["Ca", "2b", 0, 0, 0], ["Rh", "2c", "1/3", "2/3", 0.25], ["As", "2d", "2/3", "1/3", 0.25], ["O", "12i", 0.0171, 0.3784, 0.6472]], "relaxed_in": "r²SCAN", "starting_structure": "a calculated one from the Alexandria database"}, "values": {"mean_charges_e": {"Ca": 1.68, "Rh": 1.82, "As": 2.85, "O": -1.06}, "mean_basin_volumes_Å3": {"Ca": 12.2, "Rh": 10.4, "As": 5.9, "O": 13.4}}, "ground_state": {"method": "r²SCAN", "program": "our DFT code", "energy_above_hull_meV_per_atom": 92, "magnetic_order": "ferromagnetic", "kind_of_order_is_decided_in_this_method": false}, "notes_on_the_results": {"notes": ["The remaining notes are on the crystal's structure and ground state.", "The magnetic order is undecided, since the lowest states are too close to rank with confidence.", "The Rh ions lie on a symmetry axis and, by a rough count from the net moment, may have their d level partly filled. Uniform strains that split it led to no clearly lower state, but no run started from a Jahn–Teller distortion that alternates from ion to ion. So r²SCAN could have missed a gap that needs such a distortion, or an order of the orbitals or charges.", "The ground state leaves out spin–orbit coupling, which is strong on Rh, and can change or remove the moments, and with them the order and any gap."]}, "run_times": {"this_property": ["Our DFT code, r²SCAN single point with Bader charges (18 atoms, 500 k-points, spin-polarised): 34 s on 16 vCPUs (AMD EPYC)."]}}